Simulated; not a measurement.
{"formula": "CoNi12Ge3", "space_group": "P4/mmm", "property": "plasma frequency and Fermi velocity", "method": {"name": "r²SCAN", "program": "The DFT code and BoltzTraP2 26.3.1", "known_error": "In our tests on 28 metals, its plasma frequencies missed the measured ones by 13% in the median and were mostly too high, most of all in the magnets Fe and FeSn, at 1.7 and 2.6 times the measured."}, "notes": ["BoltzTraP2 interpolated the bands from 784 irreducible k-points. The sums over the Fermi surface are at 300 K, without spin–orbit coupling. The plasma frequency is Drude's, unscreened. All electrons are taken to have one mean free path λ, which isn't calculated. Correlations that make electrons heavier are left out.", "These are the figures of the magnetic order that is given, and can change much with that order.", "The remaining notes are on the crystal's structure and ground state.", "r²SCAN puts the magnetic metals Cr, Fe and Co too low in energy beside many of their compounds, so one that has been made can seem unstable, most of all where that element is among its competing phases.", "r²SCAN can give a metal moments that are too large, or that the real one lacks, and can choose the wrong order."], "caution": "The crystal's structure or ground state is in some doubt; see the notes after the results.", "values": {"plasma_frequency_eV": 2.24, "rms_fermi_velocity_1e5_m_per_s": 1.82, "resistivity_times_mean_free_path_1e-16_ohm_m2": 22.6, "lowest_plasma_frequency_eV": 1.64, "highest_plasma_frequency_eV": 2.49, "resistivity_times_mean_free_path_along_best_axis_1e-16_ohm_m2": 19.0, "resistivity_times_mean_free_path_along_worst_axis_1e-16_ohm_m2": 36.5, "spin_polarisation_of_current_percent": 36}, "structure": {"cell": {"a": 3.523, "c": 14.105}, "sites": [["Co", "1a", 0, 0, 0], ["Ni", "1c", 0.5, 0.5, 0], ["Ni", "1d", 0.5, 0.5, 0.5], ["Ni", "2h", 0.5, 0.5, 0.2492], ["Ni", "4i", 0, 0.5, 0.1224], ["Ni", "4i", 0, 0.5, 0.3743], ["Ge", "1b", 0, 0, 0.5], ["Ge", "2g", 0, 0, 0.2489]], "relaxed_in": "r²SCAN", "starting_structure": "a calculated one from the Alexandria database"}, "ground_state": {"method": "r²SCAN", "program": "dft", "energy_above_hull_meV_per_atom": 16, "magnetic_order": "ferromagnetic", "kind_of_order_is_decided_in_this_method": false}, "notes_on_the_results": {"notes": ["The plasma frequency is 2.49 eV in the ab plane and 1.64 along c, with a root mean square of 2.24.", "The resistivity times λ is 19.0 × 10⁻¹⁶ Ω m² in the ab plane and 36.5 along c, with a harmonic mean of 22.6.", "The mean plasma frequency is 1.85 eV for the majority spin and 1.27 eV for the minority spin, which add in squares. In these sums the two spins have 0.12 and 0.52 states per eV and atom, with root-mean-square velocities of 3.46 and 1.14 × 10⁵ m/s. With one relaxation time, the current's spin polarisation is 36%, in favour of the majority spin.", "The remaining notes are on the crystal's structure and ground state.", "The magnetic order is undecided, since the lowest states are too close to rank with confidence."]}, "run_times": {"this_property": ["r²SCAN single point with band energies, 2 runs (16 atoms, 1,568 k-points, spin-polarised): 2.2 min (bands at 128 k-points) and 6.2 min (bands at 57 k-points) on 4 vCPUs.", "r²SCAN single point with band energies, 6 runs (16 atoms, 1,568 k-points, spin-polarised): from 48 s (bands at 160 k-points) to 1.9 min (bands at 261 k-points) on 16 vCPUs, summing to 8.3 min.", "r²SCAN single point with band energies, 5 runs (16 atoms, 1,568 k-points, spin-polarised): from 5 s (bands at 160 k-points) to 6 s (bands at 262 k-points) on one H100 GPU, summing to 26 s.", "BoltzTraP2, band interpolation and Boltzmann transport, 4 runs (16 atoms, 26 bands): from 8 s (57 irreducible k-points) to 17 s (784 irreducible k-points) on 4 vCPUs (AMD EPYC), summing to 48 s.", "Together these used 2.8 vCPU-hours and 26 s of an H100."]}}